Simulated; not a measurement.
{"formula": "NaFe(SeO3)2", "space_group": "Pnma", "property": "electronic permittivity and Born charges", "method": {"name": "HSE06 perturbation theory, with the ions held, on the structure from r²SCAN+U (U = 2.5 eV on Fe), in its magnetic order", "program": "dft", "known_error": "In our tests of HSE06 on 15 magnetic insulators, beside four in which it gave no value or didn't finish, the electronic permittivity was typically 6% from the measured one, and no crystal's mean error was much over 10%, except in two compounds of Eu, whose values were 20 and 51% too high."}, "notes": ["The indices and the reflectance, at normal incidence, hold well below the gap and above the vibrations, and the polarisability is by Clausius and Mossotti's relation. A single permittivity is a mean over directions, and the single index and the reflectance follow from the mean electronic permittivity. The principal indices are listed lowest first, and the birefringence is their spread.", "Tensors have x along a and y in the plane of a and b, and a Born tensor is that of the atom at its site's listed position, with a row for each direction of the field. An element's sites are numbered in the structure's order.", "The remaining notes are on the crystal's structure and ground state.", "In our tests on oxides, the gap in r²SCAN with a U missed measured ones by 0.5 eV on average, and was about as often too wide as too narrow.", "r²SCAN+U can choose the wrong magnetic order, or give one to a crystal that really has none."], "caution": "Some of these results are doubtful; see the notes after them.", "values": {"electronic_permittivity": 3.62, "refractive_index": 1.9, "principal_refractive_indices": [1.844, 1.874, 1.988], "birefringence": 0.144, "reflectance_below_the_gap": 0.097, "electronic_polarisability_Å3_per_formula_unit": 14.9, "electronic_permittivity_tensor": [[3.4, 0, 0], [0, 3.95, 0], [0, 0, 3.51]], "born_charges_e": [{"site": "Na", "mean": 1.24, "tensor": [[1.17, 0, -0.05], [0, 1.18, 0], [-0.07, 0, 1.36]]}, {"site": "Fe", "mean": 4.27, "tensor": [[3.94, 0, -0.6], [0, 4.84, 0], [-0.43, 0, 4.05]]}, {"site": "Se1", "mean": 2.92, "tensor": [[3.06, 0, -0.83], [0, 3.45, 0], [-1.23, 0, 2.26]]}, {"site": "Se2", "mean": 2.77, "tensor": [[1.81, 0, -0.51], [0, 3.44, 0], [0.49, 0, 3.07]]}, {"site": "O1", "mean": -2.04, "tensor": [[-2.68, 0, 0.75], [0, -1.04, 0], [1.51, 0, -2.41]]}, {"site": "O2", "mean": -1.68, "tensor": [[-1.31, 0, 0.78], [0, -0.92, 0], [-0.3, 0, -2.81]]}, {"site": "O3", "mean": -1.86, "tensor": [[-1.62, 0.75, 0], [1.37, -2.67, 0.22], [-0.11, 0.25, -1.29]]}, {"site": "O4", "mean": -1.88, "tensor": [[-1.38, -0.74, 0.35], [-0.5, -2.8, 1.3], [0.09, 0.76, -1.47]]}]}, "structure": {"cell": {"a": 12.56, "b": 5.383, "c": 7.939}, "sites": [["Na", "4c", 0.1104, 0.25, 0.0129], ["Fe", "4c", 0.3994, 0.25, 0.201], ["Se", "4c", 0.2075, 0.25, 0.4927], ["Se", "4c", 0.4315, 0.25, 0.7883], ["O", "4c", 0.3386, 0.25, 0.4374], ["O", "4c", 0.4795, 0.25, 0.9878], ["O", "8d", -0.0005, 0.0086, 0.8002], ["O", "8d", 0.2111, 0.0022, 0.6268]], "relaxed_in": "r²SCAN+U (U = 2.5 eV on Fe)", "starting_structure": "a calculated one from the Materials Project"}, "ground_state": {"method": "r²SCAN+U", "program": "dft", "energy_above_hull_meV_per_atom": 0, "magnetic_order": "antiferromagnetic"}, "notes_on_the_results": {"notes": ["The structure's stability wasn't tested in HSE06. In r²SCAN+U a vibration at Γ is imaginary, at 51i cm⁻¹."]}, "run_times": {"this_property": ["HSE06 single point (40 atoms, 12 k-points, spin-polarised): 47 s on 16 vCPUs (AMD EPYC).", "HSE06 DFPT permittivity and Born charges with their ground state (40 atoms, 12 k-points, further k-points of its own for the field's response, spin-polarised): 12 min on 32 vCPUs (AMD EPYC).", "Together these used 6.5 vCPU-hours."]}}